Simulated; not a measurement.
{"formula": "ZnAu2F8", "space_group": "P2_1/c", "property": "point defect", "of": {"defect": "S on F's site", "site": ["F", "4e", 0.4357, 0.7006, 0.2783]}, "method": {"name": "HSE06 supercell at one k-point, with the atoms held where r²SCAN left them after a search in PBEsol, and corrected for its size", "program": "VASP 6.6.1, with our DFT code for the band gap and the permittivities, and pydefect 0.10.1 for the correction"}, "notes": ["Each charge's spin was chosen at a k-point that splits degenerate levels, and in PBEsol unless another came close there, so a higher one may be the true one. Only the nearest neighbours are listed, so longer bonds may be left out.", "The remaining notes are on the crystal's structure and ground state.", "In our tests on compounds of Rh, Ir, Pd, Pt or Au with oxygen or a halogen, the gap in r²SCAN was typically 30 to 50% narrower than HSE06's, which may itself be too wide."], "caution": "Some of these results are doubtful; see the notes after them.", "values": {"host_band_gap_eV": 3.92, "stable_charges": [1, 0, -1], "transition_levels": [{"charges": "+1/0", "above_valence_band_eV": 1.65, "below_conduction_band_eV": 2.27}, {"charges": "0/-1", "above_valence_band_eV": 3.32, "below_conduction_band_eV": 0.6}]}, "structure": {"cell": {"a": 5.517, "b": 5.509, "c": 10.777, "beta": 109.73}, "sites": [["Zn", "2a", 0, 0, 0], ["Au", "4e", 0.3673, 0.2057, 0.3367], ["F", "4e", 0.0674, 0.1004, 0.1914], ["F", "4e", 0.1657, 0.2052, 0.4561], ["F", "4e", 0.329, 0.6902, 0.5199], ["F", "4e", 0.4357, 0.7006, 0.2783]], "relaxed_in": "r²SCAN", "starting_structure": "a measured one from the Crystallography Open Database"}, "ground_state": {"method": "r²SCAN", "program": "our DFT code", "energy_above_hull_meV_per_atom": 0, "magnetic_order": "none"}, "notes_on_the_results": {"notes": ["Charges from +3 to −1 were calculated, in a supercell of 88 atoms whose images lie 11.0 Å apart. There, at one mean-value k-point, away from Γ, VASP relaxed 21 defect structures with PBEsol, and then, with r²SCAN, the best at each charge that the defect held. A relaxation stops, often at its first step in the second functional, once it is predicted to gain under 4 meV more in the first or 8 meV in the second, and that gain is counted. One that runs out of steps may have up to 50 meV left. The size correction (after Kumagai and Oba) uses a static permittivity of 4.1 to 6.7 by axis. Of three sites it is on the one that is lowest at a charge of −1, by 0.30 and 0.34 eV in PBEsol. Its other charges were started only there, and on another site its levels may differ. Of the four sites that F has, only three were calculated.", "VASP then ran HSE06 on four of the defect's structures and on the perfect cell, with the atoms held. Those are the states that were stable in r²SCAN or might become so, and the hybrid hasn't tested any other charge. The valence-band top is the perfect cell's highest level, moved by r²SCAN's step from its k-point to the true top, and the gap of 3.9 eV is HSE06's by our DFT code. These values leave out spin–orbit coupling, which narrows the ground state's gap by 0.09 eV.", "As the Fermi level rises through the gap, the defect's charge goes from +1 to 0, then −1. (+1/0) lies 1.65 eV above the valence-band top and 2.27 eV below the conduction-band bottom. (0/−1) lies 3.32 eV above the valence-band top and 0.60 eV below the conduction-band bottom.", "Counting from the valence-band top, the study from r²SCAN's energies, in the same gap, has (+2/+1) at 0.19 eV; (+1/0) at 1.68 eV; (0/−1) at 3.27 eV.", "At a charge of −1, it has 2 Au at 2.25 Å and 1 F at 2.73 Å, where F had 1 Au at 1.90 Å, and lies 0.7 Å off the site, and one F atom has moved 0.8 Å off its site. At a charge of 0, with one unpaired electron and 91% of the atoms' spin on one S and one F, it has 1 F at 2.18 Å and 2 Au at 2.23 to 2.25 Å, where F had 1 Au at 1.90 Å, and lies 0.9 Å off the site, and one F atom has moved 1.0 Å off its site. At a charge of +1, with two unpaired electrons and 69% of the atoms' spin on one S, it has 1 Au at 2.20 Å and 1 F at 2.63 Å, where F had 1 Au at 1.90 Å, and lies 0.3 Å off the site.", "Not every starting structure settled in the search for a distortion that traps a hole at a charge of −1, so a lower state at a charge of 0 may have been missed.", "In the study in r²SCAN, the last electron at a charge of −1 is bound hardly more deeply, if at all, than one that traps itself in the perfect crystal, which gains 0.80 eV with its self-interaction avoided. So it may belong or pass to the host, and that charge may not be stable. HSE06 often makes so wide a gap too narrow, by a few tenths of an eV or, in the widest, by over 2 eV, so levels may lie further from one edge or both than is given, and one just inside the true gap may be missed.", "The remaining notes are on the crystal's structure and ground state.", "Learned potentials relaxed some other structures of this formula and put them higher, and DFT didn't calculate them, so one may still be lower."], "on_the_method": {"known_error": "Only two deep acceptors' levels were checked, which were 0.06 and 0.13 eV deeper than measured."}}, "run_times": {"this_property": ["Our DFT code, r²SCAN single point (22 atoms, 36 k-points): 16 s on 4 vCPUs (AMD EPYC).", "Our DFT code, HSE06 single point with band energies (22 atoms, 32 k-points, bands at 1 k-point): 2.0 min on 16 vCPUs (AMD EPYC).", "Our DFT code, r²SCAN single point with band energies (22 atoms, 72 k-points, bands at 4 k-points): 27 s on 4 vCPUs (AMD EPYC).", "Our DFT code, r²SCAN DFPT Γ-point phonons, permittivity and Born charges with their ground state (22 atoms, 48 k-points, further k-points of its own for the field's response): 1.8 min on 16 vCPUs (AMD EPYC).", "pydefect, finite-size charge corrections, 27 runs: 2 to 4 s each on 4 vCPUs, summing to 68 s.", "Its runs, timed or not, include those on the perfect crystal, and the semilocal search for the defect's structures."]}}